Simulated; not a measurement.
{"formula": "K3Nd2AcTe6", "space_group": "C2/m", "property": "refractive index and optical absorption", "method": {"name": "r²SCAN+rVV10 by independent particles, moved to HSE06's gap, without excitons, local fields, phonons or spin–orbit coupling", "program": "our DFT code", "known_error": "We have no test with 4f electrons held in the core, and in our tests on 54 other crystals with direct gaps over 1.2 eV, it missed the refractive index measured below the gap by 3% on average."}, "notes": ["If p, d or f levels of Te form a band edge, spin–orbit coupling mixes them, which can brighten a weak or forbidden transition, though not one that parity forbids, and can shrink the spread between polarisations. The 4f electrons of Nd are held in the core, so every transition from or to them is missing, and the real crystal can absorb light below these onsets.", "The onsets share the error of HSE06's gap. In our tests on six semiconductors with 4f electrons in the core, HSE06's gap was narrower than the measured one, mostly an edge of absorption, by 0.35 eV on average and by up to 0.6.", "Coordinates of k are in the reciprocal axes of the conventional cell.", "The remaining notes are on the crystal's structure and ground state.", "Nd is calculated as trivalent, with its 4f electrons held in the core, so their moment and levels are left out. Its PAW file is pslibrary's, regenerated with an added f projector that was set by agreement with VASP.", "The gap in r²SCAN+rVV10 is typically 20 to 30% too narrow, by our tests.", "With spin–orbit coupling a gap in r²SCAN+rVV10 is usually too narrow, so it needn't be nearer the real one than the gap without.", "The ground state's values with spin–orbit coupling are our DFT code's without it, plus the changes that VASP finds in r²SCAN, since our DFT code can't add it with our PAW files that hold 4f electrons in the core."], "caution": "Some of these results are doubtful; see the notes after them.", "values": {"refractive_index_at_long_wavelengths": 2.45, "electronic_permittivity": 6.0, "refractive_index_at_589_nm": 2.74, "refractive_index_at_589_nm_by_polarisation": {"perpendicular to the ab plane": 2.56, "along b": 2.83, "along a": 2.83}, "birefringence_at_long_wavelengths": 0.156, "birefringence_at_589_nm": 0.271, "abbe_number": null, "onset_of_direct_absorption_at_1_per_μm_eV": 2.71, "onset_above_band_gap_eV": 0.62, "onset_of_direct_absorption_at_10_per_μm_eV": 2.86, "direct_absorption_at_589_nm_per_μm": 0, "efficiency_of_an_ideal_solar_cell_0.5_μm_thick_by_direct_absorption_percent": 6.6}, "structure": {"cell": {"a": 8.078, "b": 13.995, "c": 8.545, "beta": 108.4}, "sites": [["K", "2a", 0, 0, 0], ["K", "4g", 0, 0.3363, 0], ["Nd", "4h", 0, 0.1671, 0.5], ["Ac", "2d", 0, 0.5, 0.5], ["Te", "4i", 0.229, 0, 0.7207], ["Te", "8j", 0.2463, 0.3278, 0.7216]], "relaxed_in": "r²SCAN+rVV10", "starting_structure": "a calculated one from the Alexandria database"}, "ground_state": {"method": "r²SCAN+rVV10", "program": "our DFT code", "energy_above_hull_meV_per_atom": 4, "magnetic_order_without_4f_moments": "none"}, "notes_on_the_results": {"notes": ["Every transition is moved up by 0.39 eV, which makes the least direct gap 2.54 eV, as in HSE06. The band gap in HSE06 is 2.09 eV, and without phonons nothing is absorbed between the two.", "The transition across r²SCAN+rVV10's least direct gap, at a point near k = (0, 0.87, 0), is forbidden or nearly so: its Kane energy 2|p|²/m is under 0.01 eV. The first transition at that point whose mean Kane energy is 1 eV or more lies 0.29 eV higher.", "Some polarisation reaches 1 per μm at 2.70 eV, and at 2.83 eV all of them do, a spread of 0.13 eV. The first polarisation lies at 4° from a and the last perpendicular to the ab plane, 84° apart.", "Up to 10 eV, the mean ε₂, smoothed by 0.1 eV, has peaks of 10 at 3.2 eV and 9.2 at 5.4 eV.", "The mean index rises by 0.3735 from 656 to 486 nm, for an Abbe number of 4.7, which doesn't count, since the crystal absorbs at or near those wavelengths.", "Sunlight (AM1.5G) offers 12.7 mA/cm² above the band gap of 2.09 eV, of which a film 500 nm thick on a mirror, with no reflection at its front, absorbs 4.1 by direct transitions. With only the radiative loss of a perfect absorber with that gap, a film's efficiency would be 6.6%. With so indirect a gap a real film also absorbs with a phonon's help, as silicon does, and could be far more efficient.", "Spin–orbit coupling, which is left out, narrows the least direct gap by an estimated 0.13 eV, and may move the onsets by as much.", "The remaining notes are on the crystal's structure and ground state.", "The ground state's band edges weren't searched for again with spin–orbit coupling, so its gap with that may be too wide."]}, "run_times": {"this_property": ["Our DFT code, HSE06 single point with band energies (12 atoms, 3×3×3 k-mesh, bands at 7 k-points): 3.7 min on 32 vCPUs (Intel Xeon).", "Our DFT code, r²SCAN+rVV10 single point with independent-particle optics, 2 runs (12 atoms, 36 k-points): 72 s (1 k-point for the optics, 48 empty bands) and 20 min (99 empty bands, k·p interpolation between the k-points) on 4 vCPUs (Intel Xeon).", "Together these used 3.4 vCPU-hours."]}}